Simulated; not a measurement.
{"formula": "BaP10", "space_group": "Cmc2_1", "property": "point defect", "of": {"defect": "O on P's site", "site": ["P", "4a", 0, 0.1879, 0.5779]}, "method": {"name": "HSE06 supercell at one k-point, with the atoms held where r²SCAN left them after a search in PBEsol, and corrected for its size", "program": "VASP 6.6.1, with our DFT code for the band gap and the permittivities, and pydefect 0.10.1 for the correction", "known_error": "Twenty donors' levels were 0.13 eV from measured ones on average, but the eight deeper than 0.1 eV were 0.3 off and the worst 1.2."}, "notes": ["Only the nearest neighbours are listed, so longer bonds may be left out.", "The remaining notes are on the crystal's structure and ground state.", "The gap in r²SCAN is typically 20 to 30% too narrow, by our tests."], "caution": "Some of these results are doubtful; see the notes after them.", "structure": {"cell": {"a": 6.485, "b": 12.864, "c": 12.119}, "sites": [["Ba", "4a", 0, 0.1868, 0], ["P", "4a", 0, 0.0682, 0.4482], ["P", "4a", 0, 0.0907, 0.726], ["P", "4a", 0, 0.1879, 0.5779], ["P", "4a", 0, 0.3901, 0.4005], ["P", "4a", 0, 0.4087, 0.2234], ["P", "4a", 0, 0.4471, 0.9404], ["P", "8b", 0.2453, 0.3746, 0.8409], ["P", "8b", 0.2496, 0.0228, 0.1906]], "relaxed_in": "r²SCAN", "starting_structure": "a calculated one from the Materials Project"}, "values": {"host_band_gap_eV": 1.95, "stable_charges": [1, -1], "transition_levels": [{"charges": "+1/-1", "above_valence_band_eV": 1.12, "below_conduction_band_eV": 0.82}]}, "ground_state": {"method": "r²SCAN", "program": "our DFT code", "energy_above_hull_meV_per_atom": 0, "magnetic_order": "none"}, "notes_on_the_results": {"notes": ["Charges from +1 to −1 were calculated, in a supercell of 66 atoms whose images lie 11.7 Å apart. There, at one mean-value k-point, away from Γ, VASP relaxed 13 defect structures with PBEsol, and then, with r²SCAN, the best at each charge that the defect held. A relaxation stops, often at its first step in the second functional, once it is predicted to gain under 4 meV more in the first or 8 meV in the second, and that gain is counted. One that runs out of steps may have up to 50 meV left. The size correction (after Kumagai and Oba) uses a static permittivity of 10.1 to 14.3 by axis. Of three sites it is on the one that is lowest at a charge of +1, by 1.58 and 1.84 eV in PBEsol. Its other charges were started only there, and on another site its levels may differ. Of the eight sites that P has, only three were calculated.", "VASP then ran HSE06 on three of the defect's structures and on the perfect cell, with the atoms held. Those are the states that were stable in r²SCAN or might become so, and the hybrid hasn't tested any other charge. The valence-band top is the perfect cell's highest level, moved by r²SCAN's step from its k-point to the true top, and the gap of 1.9 eV is HSE06's by our DFT code.", "As the Fermi level rises through the gap, the defect's charge goes from +1 to −1. (+1/−1) lies 1.12 eV above the valence-band top and 0.82 eV below the conduction-band bottom. It takes more than one electron at once (negative U), and there the charge 0 lies 0.34 eV higher.", "Counting from the valence-band top, the study from r²SCAN's energies, in the same gap, has (+1/−1) at 1.06 eV.", "At a charge of +1, it has 2 P at 1.68 Å, where P had 2 P at 2.19 Å, and lies 0.8 Å off the site. At a charge of −1, it has 1 P at 1.54 Å, where P had 2 P at 2.19 Å (of which 1 P is now 3.26 Å away), and lies 1.0 Å off the site."]}, "run_times": {"this_property": ["Our DFT code, r²SCAN single point (22 atoms, 24 k-points): 17 s on 4 vCPUs (Intel Xeon 6975P-C).", "Our DFT code, HSE06 single point with band energies (22 atoms, 75 k-points, bands at 5 k-points): 7.6 min on 32 vCPUs (Intel Xeon).", "Our DFT code, r²SCAN single point with band energies (22 atoms, 75 k-points, bands at 4 k-points): 14 s on 4 vCPUs (AMD EPYC 9R45).", "Our DFT code, r²SCAN DFPT Γ-point phonons, permittivity and Born charges with their ground state (22 atoms, 48 k-points, further k-points of its own for the field's response): 2.4 min on 16 vCPUs (AMD EPYC).", "pydefect, finite-size charge corrections, 14 runs: 2 to 3 s each on 4 vCPUs, summing to 38 s.", "Its runs, timed or not, include those on the perfect crystal, and the semilocal search for the defect's structures."]}}